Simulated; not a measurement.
{"formula": "In", "space_group": "I4/mmm", "property": "the elastic constants, and the bulk, shear and Young's moduli", "method": {"name": "small strains, starting from the crystal as relaxed in revPBE", "program": "our DFT code", "run_in": "revPBE", "as_run": ["Our DFT code strained the relaxed crystal, in revPBE."], "in_general": "The cell is strained slightly along each independent direction, its atoms are relaxed, and the elastic constants are read from the stresses, in the ground state's own method and magnetic order. The moduli are Hill's means for a dense polycrystal at 0 K. They say how a perfect crystal gives at first, and nothing of when it yields or breaks. Our DFT code, VASP or ABINIT gives the forces and stresses, and our own scripts fit the constants to them. Outside our DFT code they also relax the atoms, and they correct VASP's stress for its cutoff."}, "notes": ["Our DFT code strained the relaxed crystal, in revPBE."], "structure": {"cell": {"a": 3.372, "c": 4.999}, "sites": [["In", "2a", 0, 0, 0]], "relaxed_in": "revPBE", "starting_structure": "a measured one from the Crystallography Open Database"}, "values": {"bulk_modulus_in_GPa": 32, "shear_modulus_in_GPa": 4, "Young's_modulus_in_GPa": 12}, "notes_on_the_results": {"notes": ["Elastic constants in GPa (atoms relaxed under strains of about 2%, x along a and y in the plane of a and b): C₁₁ = 41.2, C₁₂ = 23.8, C₁₃ = 31.1, C₃₃ = 35.2, C₄₄ = 5.1, C₆₆ = 2.8.", "A polycrystal, by Hill's mean: bulk modulus 32.2 GPa, shear modulus 4.1 GPa, Young's modulus 11.9 GPa, Poisson's ratio 0.44."]}, "run_times": {"this_calculation": ["Our DFT code, revPBE relaxation in a fixed cell for the elastic constants, 2 runs (1 atom, 24×24×24 k-mesh, 1 step): 5 to 6 s each on 16 vCPUs (Intel Xeon).", "Our DFT code, revPBE relaxation in a fixed cell for the elastic constants, 2 runs (1 atom, 24×24×24 k-mesh, 1 step): 22 to 26 s each on 4 vCPUs (Intel Xeon).", "Together these used 6.1 vCPU-minutes."]}}